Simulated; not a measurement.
{"formula": "Ru2Ge3", "space_group": "P-4c2", "property": "relaxed structure and ground state", "method": {"name": "rVV10", "program": "VASP 6.6.1", "in_general": "The crystal is relaxed with density functional theory in VASP, a plane-wave PAW code, using rVV10, a nonlocal van der Waals functional, with spin. DFT starts from a learned potential's guess (PET-MAD or PET-OMat) where that lies near the starting structure, and from the starting structure too where the guess goes far. A few collinear magnetic orders are tried wherever a moment survives, and the relaxation keeps the starting symmetry unless such an order lowers it. All this is at 0 K, for perfectly ordered crystals, without zero-point energy, spin–orbit coupling or a Hubbard U. VASP gives the energies, forces and stresses, and our own optimiser moves the atoms and the cell, with the stress corrected for the finite cutoff."}, "structure": {"cell": {"a": 5.838, "c": 9.467}, "sites": [["Ru", "2a", 0, 0, 0.25], ["Ru", "2d", 0.5, 0.5, 0], ["Ru", "4i", 0, 0.5, 0.1229], ["Ge", "4e", 0.3263, 0.3263, 0.25], ["Ge", "8j", 0.1521, 0.2809, 0.915]], "relaxed_in": "rVV10", "starting_structure": "a calculated one from the Materials Project", "before_relaxation": {"space_group": "P-4c2", "cell": {"a": 5.739, "c": 9.28}, "sites": [["Ru", "2a", 0, 0, 0.25], ["Ru", "2d", 0.5, 0.5, 0], ["Ru", "4i", 0, 0.5, 0.1235], ["Ge", "4e", 0.3267, 0.3267, 0.25], ["Ge", "8j", 0.1515, 0.2824, 0.9144]]}}, "values": {"volume_Å3_per_atom": 16.13, "density_g_per_cm3": 8.65, "formation_energy_eV_per_atom": -0.249, "band_gap_eV": 0.44, "least_direct_gap_eV": 0.46, "magnetic_order": "none"}, "notes_on_the_results": {"notes": ["Relaxed Ru₂Ge₃: space group P-4c2, 20 atoms in the primitive cell, 16.13 Å³ per atom, 8.65 g/cm³", "Neighbours: Ru1 has 6 Ge (4 at 2.43 and 2 at 2.69 Å) and 4 Ru at 3.16 Å. Ru2 has 8 Ge (4 at 2.53 and 4 at 2.77 Å) and 4 Ru at 3.14 Å. Ru3 has 8 Ge (6 at 2.47 to 2.64 and 2 at 3.17 Å) and 4 Ru (2 at 3.14 and 2 at 3.16 Å). Ge1 has 5 Ru (2 at 2.47, 1 at 2.69 and 2 at 2.77 Å) and 3 Ge (1 at 2.87 and 2 at 2.96 Å). Ge2 has 5 Ru (4 at 2.43 to 2.64 and 1 at 3.17 Å) and 4 Ge (1 at 2.96, 2 at 3.09 and 1 at 3.11 Å).", "Formation energy: −0.249 eV per atom, from hcp Ru (space group P6_3/mmc) and Ge (space group Fd-3m).", "Magnetism: no moments survive from a start with parallel spins.", "Band gap (rVV10): 0.44 eV, indirect, from Γ to a point near k = (0, 0, 0.21). At their nearest, the two edges' k-points lie 0.14 Å⁻¹ apart. The least direct gap is 0.46 eV, at Γ. Here k is in the reciprocal axes of the conventional cell."]}, "run_times": {"this_calculation": ["VASP, rVV10 single point, 2 runs (20 atoms): 87 s (16 k-points, spin-polarised, light settings) and 2.4 min (64 k-points) on 32 vCPUs (AMD EPYC).", "The learned potential PET-OMat, finite-difference Hessian to precondition DFT's relaxation (20 atoms): 12 s on 4 vCPUs (AMD EPYC).", "VASP, rVV10 relaxation (20 atoms, 36 k-points, 4 steps): 4.7 min on 32 vCPUs (Intel Xeon).", "VASP, rVV10 single point with band energies (20 atoms, 64 k-points, bands at 83 k-points): 7.2 min on 32 vCPUs (AMD EPYC).", "Together these used 8.4 vCPU-hours."]}}